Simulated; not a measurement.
{"formula": "BaZnF6", "space_group": "R-3m", "property": "altermagnetism and spin splitting", "method": {"name": "r²SCAN", "program": "dft", "known_error": "Its classing of a given order agreed with a second analysis for all 137 antiferromagnets in our tests, so it is as sure as the calculated order and structure."}, "notes": ["In the calculated order, spins are opposed in half of the Zn–Zn pairs at 4.89 Å and in all at 6.37 Å. The real crystal's pattern can be another.", "The remaining notes are on the crystal's structure and ground state.", "r²SCAN can choose the wrong magnetic order, or give one to a crystal that really has none."], "caution": "The crystal's structure or ground state is in some doubt; see the notes after the results.", "structure": {"cell": {"a": 7.42, "c": 7.068}, "sites": [["Ba", "3a", 0, 0, 0], ["Zn", "3b", 0, 0, 0.5], ["F", "18h", 0.1158, 0.8842, 0.661]], "relaxed_in": "r²SCAN", "starting_structure": "a calculated one from the Alexandria database"}, "values": {"is_altermagnet": false, "largest_spin_moment_within_a_sphere_μB": 0.44}, "ground_state": {"method": "r²SCAN", "program": "dft", "energy_above_hull_meV_per_atom": 75, "magnetic_order": "antiferromagnetic"}, "notes_on_the_results": {"notes": ["It isn't an altermagnet, since a translation takes one spin's atoms to the other's, which makes the two spins' bands the same at every k-point. None of the orders that were searched is one.", "The remaining notes are on the crystal's structure and ground state.", "In r²SCAN, a gap as narrow as this crystal's is often half the real one, or less."]}}